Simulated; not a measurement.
{"formula": "ZnGa2O4", "space_group": "Fd-3m", "property": "the gap in a hybrid made for molecules, with unscreened exchange at long range", "method": {"name": "a long-range corrected hybrid, starting from the crystal as relaxed in r²SCAN", "program": "dft", "settings": {"hybrid": "CAM-B3LYP"}, "run_in": "CAM-B3LYP", "as_run": ["The DFT code calculated the crystal as relaxed in r²SCAN, with no atom moved, in CAM-B3LYP, which has 19% exact exchange at short range and 65% at long range, with parameters fitted to molecules."], "in_general": "CAM-B3LYP (Yanai et al., 2004) and LC-ωPBE (Vydrov and Scuseria, 2006) lack a crystal's screening. Spin–orbit coupling and zero-point motion are left out. Allowing for those, in our tests CAM-B3LYP's gaps were 1 to 3 eV too wide in semiconductors and main-group oxides, and LC-ωPBE's 4 to 5, reaching 5 and 7 with partly filled d shells. CAM-B3LYP was within about 1 eV in alkali halides and alkaline-earth fluorides. The DFT code gives the levels and the moments. Our own scripts find the band edges, taking levels between the k-mesh's points from a like hybrid of shorter range."}, "notes": ["The DFT code calculated the crystal as relaxed in r²SCAN, with no atom moved, in CAM-B3LYP, which has 19% exact exchange at short range and 65% at long range, with parameters fitted to molecules."], "values": {"band_gap_by_CAM-B3LYP_in_eV": 7.55}, "structure": {"origin_choice": 2, "cell": {"a": 8.328}, "sites": [["Zn", "8a", 0.125, 0.125, 0.125], ["Ga", "16d", 0.5, 0.5, 0.5], ["O", "32e", 0.2616, 0.2616, 0.2616]], "relaxed_in": "r²SCAN", "starting_structure": "a calculated one from the Materials Project"}, "notes_on_the_results": {"notes": ["Band gap (CAM-B3LYP): 7.55 eV, indirect, from a point near k = (0.56, 0.56, 0) to Γ. The least direct gap is 7.77 eV, at Γ. r²SCAN's own gap is 3.24 eV, and its least direct gap is 3.42 eV. Here k is in the reciprocal axes of the conventional cell."]}, "run_times": {"this_calculation": ["CAM-B3LYP single point (14 atoms, 4×4×4 k-mesh): 26 s on 16 vCPUs (Intel Xeon).", "The DFT code, double-range-separated hybrid single point with band energies (14 atoms, 4×4×4 k-mesh, bands at 1 k-point): 51 s on 16 vCPUs (Intel Xeon).", "Together these used 21 vCPU-minutes."]}}